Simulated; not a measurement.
{"material": "amorphous Mg₀.₇Er₀.₃O₁.₁₅ on GaN", "family": "amorphous insulators on GaN and silicon carbide", "design": {"channel": "GaN", "host": "Mg", "guest": "Er", "share": 0.3, "nitrogen": 0}, "what": "one cell of amorphous Mg₀.₇Er₀.₃O₁.₁₅", "formula": "Er16Mg38O62", "method": "Quenched from the melt with the learned potential PET-MAD, which also gave the vibrations, and relaxed with its cell in r²SCAN (our DFT code). The gap with vibrations is from one snapshot, so its difference from the gap at rest is noisy. A gap is at Γ. It passes over one filled level for every 20 anions, and up to as many empty ones that are spread over fewer than ten atoms. The optical permittivity is from r²SCAN in VASP.", "check_against_measurements": {"summary": "Barriers for holes were compared with 18 photoemission values from three groups, mostly of simple oxides on GaN. A change of insulator within one group's values was 0.63 eV off, against 1.03 eV for predicting no change, but among the metal oxides alone it was hardly better than predicting no change. Barriers for electrons failed the same check (1.6 eV off, no better than no change), and oxynitrides, the interface's own dipole and the other properties are unchecked.", "properties": {"barrier for holes": {"bar": "missed, with an error in a change of 0.63 eV, where 0.5 was allowed and predicting no change gives 1.03", "least_change_taken_as_resolved": "0.65 eV"}}, "failed": {"barrier for electrons": "an error in a change of 1.63 eV, against a bar of 0.50 and 1.60 for predicting no change"}}, "known_limit": "Against 12 measured cases on GaN and SiC, ten of this method's conduction edges were within about 0.8 eV, as often high as low. MgO's was about 3 eV too low, and that of an oxide of Al and Ti 1.5 eV too high. So a change in the barrier for electrons between insulators was no better than predicting none. Where our DFT code holds a lanthanide's 4f shell in the core, it uses pslibrary's PAW files with an added f projector. That projector was set by agreement with VASP, so a repeat in VASP isn't wholly independent.", "caveats": ["The learned potential treated Er as Y. DFT has Er with its 4f shell in the core, so the edges leave out any 4f levels.", "By our own rule, a cell is partly crystallised if its cations' strongest Bragg peak is over half a perfect crystal's. Glassy ones have 0.15 to 0.4 of it, and some lie between.", "The hybrid's gaps of these glasses can miss those of real films by about 2 eV either way. Silica's is 9.9 eV against a measured 8.9 (Afanas'ev and Stesmans, 2000), and MgO's barriers on GaN are 2.3 eV for holes and 0.1 for electrons, against a measured 1.2 and 2.8 (Supardan and colleagues, 2019)."], "quench_ps": 13.8, "partly_crystallised": false, "density_g_cm3": 5.16, "optical_permittivity_zz": 3.208, "gap_ev": {"r2scan": 3.665, "hse06": 4.613, "dielectric_dependent_pbe0": 5.91, "dielectric_dependent_pbe0_with_vibrations": 5.788}, "cations": {"Er": {"anions_around": 6.125, "median_bond_angstrom": 2.247}, "Mg": {"anions_around": 4.579, "median_bond_angstrom": 2.013}}, "largest_force_left_ev_angstrom": 0.031, "structure_from_learned_potential": {"lattice_angstrom": [[11.441, 0.0, 0.0], [0.0, 11.441, 0.0], [0.0, 0.0, 11.441]], "sites_fractional": [["Er", 0.5727, 0.3557, 0.836], ["O", 0.5692, 0.7535, 0.8645], ["O", 0.0026, 0.622, 0.603], ["Mg", 0.0458, 0.0308, 0.6452], ["O", 0.4912, 0.4727, 0.4862], ["O", 0.8754, 0.9824, 0.2674], ["Er", 0.3612, 0.9544, 0.144], ["Er", 0.8122, 0.6066, 0.2107], ["O", 0.9883, 0.3588, 0.6131], ["Mg", 0.9807, 0.6747, 0.0286], ["O", 0.1908, 0.5674, 0.7348], ["O", 0.7178, 0.1965, 0.1271], ["Mg", 0.0202, 0.3055, 0.2881], ["Mg", 0.1223, 0.8216, 0.227], ["Mg", 0.8791, 0.8196, 0.3413], ["O", 0.2112, 0.189, 0.6916], ["O", 0.4938, 0.2474, 0.9733], ["Mg", 0.1991, 0.8737, 0.4561], ["Mg", 0.4734, 0.3761, 0.0921], ["O", 0.4494, 0.9941, 0.9753], ["Mg", 0.2174, 0.2376, 0.1023], ["Er", 0.109, 0.9711, 0.9224], ["O", 0.7848, 0.8254, 0.4926], ["O", 0.3482, 0.6496, 0.9394], ["Er", 0.5422, 0.9946, 0.455], ["Mg", 0.9061, 0.8194, 0.8411], ["O", 0.6961, 0.9409, 0.085], ["O", 0.6559, 0.1582, 0.3622], ["O", 0.4282, 0.1072, 0.7638], ["O", 0.7047, 0.4847, 0.3071], ["O", 0.5045, 0.7794, 0.4118], ["O", 0.1289, 0.575, 0.0413], ["Mg", 0.3011, 0.0374, 0.6551], ["O", 0.8644, 0.3092, 0.3557], ["Mg", 0.8424, 0.0834, 0.8543], ["Mg", 0.8459, 0.3328, 0.7301], ["O", 0.3244, 0.1398, 0.1971], ["O", 0.3051, 0.3855, 0.067], ["O", 0.7193, 0.7579, 0.2668], ["Mg", 0.3716, 0.1371, 0.9225], ["Er", 0.2506, 0.4786, 0.9048], ["O", 0.6254, 0.5224, 0.7618], ["Mg", 0.6898, 0.8521, 0.9317], ["O", 0.1005, 0.4458, 0.3754], ["O", 0.9052, 0.6287, 0.3742], ["O", 0.7868, 0.7311, 0.7554], ["Mg", 0.7043, 0.3099, 0.2583], ["Er", 0.783, 0.1907, 0.4921], ["O", 0.8841, 0.4742, 0.8143], ["O", 0.4107, 0.5568, 0.2227], ["Er", 0.2134, 0.4948, 0.2009], ["Mg", 0.2615, 0.0904, 0.3575], ["Mg", 0.1169, 0.2211, 0.8267], ["Mg", 0.2079, 0.7253, 0.9914], ["O", 0.2038, 0.1407, 0.9573], ["Er", 0.6231, 0.1033, 0.9981], ["O", 0.7162, 0.6031, 0.5506], ["O", 0.0473, 0.8461, 0.3897], ["Mg", 0.0322, 0.487, 0.7255], ["Mg", 0.6353, 0.6845, 0.694], ["Er", 0.3395, 0.5283, 0.6121], ["O", 0.2459, 0.7231, 0.5347], ["Mg", 0.8641, 0.8911, 0.1044], ["O", 0.4538, 0.783, 0.1487], ["O", 0.9267, 0.072, 0.5297], ["Mg", 0.4607, 0.6322, 0.0728], ["O", 0.9709, 0.8762, 0.6855], ["O", 0.5348, 0.2848, 0.6515], ["O", 0.6805, 0.9995, 0.838], ["O", 0.3916, 0.4286, 0.7807], ["O", 0.3013, 0.3514, 0.5522], ["O", 0.5238, 0.3298, 0.249], ["O", 0.1806, 0.0199, 0.5328], ["O", 0.2731, 0.9156, 0.3125], ["O", 0.1056, 0.1723, 0.3588], ["Mg", 0.6039, 0.1218, 0.7169], ["Mg", 0.4564, 0.3009, 0.4879], ["O", 0.082, 0.3406, 0.1381], ["Mg", 0.0018, 0.0284, 0.3805], ["Mg", 0.5309, 0.4834, 0.321], ["Mg", 0.4861, 0.168, 0.2722], ["O", 0.4582, 0.6712, 0.6754], ["O", 0.0645, 0.7599, 0.8918], ["Mg", 0.6234, 0.4599, 0.5953], ["Mg", 0.8555, 0.7081, 0.5996], ["O", 0.8793, 0.5289, 0.0515], ["O", 0.8187, 0.7468, 0.9844], ["O", 0.2066, 0.6754, 0.2762], ["O", 0.6803, 0.0491, 0.5836], ["O", 0.5548, 0.5051, 0.9888], ["O", 0.0941, 0.3796, 0.867], ["O", 0.1925, 0.8762, 0.072], ["Mg", 0.0044, 0.4243, 0.0069], ["Mg", 0.6682, 0.7151, 0.426], ["Er", 0.8633, 0.466, 0.4727], ["Mg", 0.4126, 0.7741, 0.5527], ["O", 0.755, 0.3531, 0.5846], ["O", 0.9639, 0.7633, 0.1738], ["Mg", 0.3784, 0.7206, 0.2926], ["O", 0.2418, 0.9071, 0.7798], ["Er", 0.7601, 0.5827, 0.8972], ["O", 0.9966, 0.1115, 0.7902], ["Er", 0.4426, 0.8926, 0.8111], ["Er", 0.1335, 0.2719, 0.5291], ["Mg", 0.5999, 0.8508, 0.1971], ["Er", 0.0865, 0.6381, 0.4236], ["O", 0.9197, 0.9608, 0.953], ["O", 0.7294, 0.2268, 0.8231], ["O", 0.4364, 0.9281, 0.612], ["O", 0.5357, 0.9999, 0.2523], ["Er", 0.1297, 0.7487, 0.7058], ["Mg", 0.8222, 0.948, 0.5966], ["O", 0.4138, 0.1407, 0.4347], ["Mg", 0.482, 0.6027, 0.8395], ["Mg", 0.3646, 0.2689, 0.6971], ["Mg", 0.7277, 0.0611, 0.2313]]}, "structure_after_r2scan": {"lattice_angstrom": [[11.223, 0.038, -0.203], [0.038, 11.368, -0.099], [-0.203, -0.099, 11.585]], "sites_fractional": [["Er", 0.574, 0.3581, 0.8378], ["O", 0.5649, 0.7584, 0.8577], ["O", 0.9994, 0.6175, 0.5949], ["Mg", 0.0529, 0.0234, 0.6513], ["O", 0.4795, 0.4644, 0.4857], ["O", 0.8784, 0.9806, 0.2658], ["Er", 0.3591, 0.9579, 0.1455], ["Er", 0.8102, 0.6003, 0.2105], ["O", 0.985, 0.3524, 0.6124], ["Mg", 0.9797, 0.6747, 0.0296], ["O", 0.1892, 0.5657, 0.7366], ["O", 0.7196, 0.1933, 0.1282], ["Mg", 0.0283, 0.3149, 0.2932], ["Mg", 0.1229, 0.8235, 0.2285], ["Mg", 0.8783, 0.8172, 0.3367], ["O", 0.2054, 0.1797, 0.701], ["O", 0.4962, 0.2495, 0.9684], ["Mg", 0.2044, 0.8761, 0.455], ["Mg", 0.4783, 0.3759, 0.0889], ["O", 0.4465, 0.9966, 0.9809], ["Mg", 0.2183, 0.2406, 0.1026], ["Er", 0.1095, 0.9691, 0.9206], ["O", 0.7817, 0.8295, 0.4855], ["O", 0.3481, 0.6464, 0.9409], ["Er", 0.5467, 0.9888, 0.4562], ["Mg", 0.9078, 0.8187, 0.8388], ["O", 0.6953, 0.9402, 0.0808], ["O", 0.6637, 0.1592, 0.3613], ["O", 0.4278, 0.1044, 0.7685], ["O", 0.7056, 0.4868, 0.3132], ["O", 0.5021, 0.7798, 0.4155], ["O", 0.1307, 0.5766, 0.042], ["Mg", 0.3033, 0.034, 0.6556], ["O", 0.8706, 0.3144, 0.3622], ["Mg", 0.8396, 0.0852, 0.8547], ["Mg", 0.8408, 0.3385, 0.7263], ["O", 0.3269, 0.1422, 0.1992], ["O", 0.3059, 0.3874, 0.0641], ["O", 0.7144, 0.7506, 0.2604], ["Mg", 0.3687, 0.139, 0.9237], ["Er", 0.2496, 0.4798, 0.907], ["O", 0.6252, 0.5215, 0.7628], ["Mg", 0.6924, 0.8532, 0.9262], ["O", 0.1142, 0.4589, 0.3643], ["O", 0.9035, 0.6283, 0.3703], ["O", 0.7834, 0.7344, 0.7541], ["Mg", 0.7092, 0.3082, 0.2597], ["Er", 0.7899, 0.197, 0.4916], ["O", 0.8821, 0.4831, 0.8064], ["O", 0.4144, 0.5574, 0.2209], ["Er", 0.2167, 0.4993, 0.2011], ["Mg", 0.2652, 0.0949, 0.3542], ["Mg", 0.1111, 0.2187, 0.8317], ["Mg", 0.2103, 0.7269, 0.994], ["O", 0.201, 0.1383, 0.961], ["Er", 0.6212, 0.1027, 0.9987], ["O", 0.7123, 0.6055, 0.5495], ["O", 0.0485, 0.8457, 0.3903], ["Mg", 0.0308, 0.4852, 0.7219], ["Mg", 0.6312, 0.6839, 0.6931], ["Er", 0.3296, 0.5193, 0.6153], ["O", 0.2402, 0.7252, 0.5397], ["Mg", 0.8676, 0.8923, 0.1023], ["O", 0.4484, 0.7845, 0.1462], ["O", 0.9363, 0.0773, 0.5309], ["Mg", 0.463, 0.6299, 0.0741], ["O", 0.9701, 0.8693, 0.6793], ["O", 0.5296, 0.284, 0.6602], ["O", 0.6723, 0.0035, 0.8399], ["O", 0.3879, 0.428, 0.7851], ["O", 0.2906, 0.3389, 0.561], ["O", 0.5284, 0.3277, 0.2426], ["O", 0.1814, 0.0246, 0.5312], ["O", 0.2723, 0.9204, 0.311], ["O", 0.107, 0.174, 0.3605], ["Mg", 0.6046, 0.1244, 0.7157], ["Mg", 0.4493, 0.2944, 0.5009], ["O", 0.0837, 0.3438, 0.1417], ["Mg", 0.006, 0.0277, 0.3821], ["Mg", 0.5282, 0.4765, 0.3252], ["Mg", 0.4921, 0.168, 0.2775], ["O", 0.4543, 0.6571, 0.6699], ["O", 0.069, 0.7608, 0.8876], ["Mg", 0.6163, 0.4634, 0.5966], ["Mg", 0.8545, 0.7153, 0.6016], ["O", 0.876, 0.5282, 0.0498], ["O", 0.8226, 0.7486, 0.9785], ["O", 0.2094, 0.6784, 0.2788], ["O", 0.6849, 0.0568, 0.5824], ["O", 0.5629, 0.5073, 0.9886], ["O", 0.0913, 0.3794, 0.8695], ["O", 0.1897, 0.8796, 0.0733], ["Mg", 0.008, 0.4264, 0.0103], ["Mg", 0.6676, 0.7126, 0.42], ["Er", 0.8567, 0.4741, 0.4749], ["Mg", 0.4129, 0.7681, 0.5546], ["O", 0.7484, 0.357, 0.5785], ["O", 0.9627, 0.7604, 0.175], ["Mg", 0.3826, 0.7227, 0.2894], ["O", 0.24, 0.9086, 0.7758], ["Er", 0.7608, 0.5843, 0.8957], ["O", 0.9949, 0.1019, 0.7916], ["Er", 0.4462, 0.9038, 0.8122], ["Er", 0.125, 0.2485, 0.5394], ["Mg", 0.6008, 0.8512, 0.1872], ["Er", 0.0877, 0.6406, 0.4204], ["O", 0.92, 0.9616, 0.9526], ["O", 0.7329, 0.232, 0.8204], ["O", 0.4421, 0.9256, 0.613], ["O", 0.539, 0.996, 0.2563], ["Er", 0.1303, 0.7447, 0.7042], ["Mg", 0.8276, 0.9534, 0.5873], ["O", 0.4213, 0.1362, 0.4357], ["Mg", 0.4785, 0.6045, 0.838], ["Mg", 0.359, 0.2662, 0.7064], ["Mg", 0.7282, 0.0599, 0.232]]}, "run_times": ["r²SCAN and HSE06 on the channel's crystal in our DFT code (4 atoms): 11 s on 16 vCPUs (Intel Xeon).", "melt, quench and vibrations of the glass with PET-MAD, 6 runs (116 atoms): 2,116 to 2,532 s each on 4 vCPUs (AMD EPYC).", "r²SCAN relaxation of the glass in our DFT code, 6 runs (116 atoms): 96 to 705 s each on 16 vCPUs (AMD EPYC).", "levels of the glass in our DFT code, once with HSE06 and twice with dielectric-dependent PBE0, 6 runs (116 atoms): 273 to 494 s each on 16 vCPUs (AMD EPYC).", "melt and quench of the insulator on the channel with PET-MAD, 10 runs (306 atoms): 1,320 to 2,183 s each on 16 vCPUs (AMD EPYC).", "r²SCAN relaxation of the stack in our DFT code, 10 runs (396 atoms): 526 to 1,366 s each on 16 vCPUs (AMD EPYC, Intel Xeon)."]}